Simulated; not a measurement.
{"series": "The ions of TiCl₃₋ₙIₙ, in the gas", "what_changes": "the number of Cl ligands that I replaces, n", "about": "These values are gathered from the members' own records, and the series may have further members that aren't given here. A pair of members is compared in the methods that have both. The methods disagree on it if two put it in opposite orders, each by more than any stated margin, and it's otherwise too close to tell if one is within that margin. Signs are counted likewise. A percentage is null where the mean size is within the margin. Agreement between methods doesn't show that they're right.", "quantities": [{"quantity": "the vertical ionisation energy, in eV", "methods_and_checks": ["Single points in PySCF, in a triple-zeta basis with diffuse functions (quadruple zeta for CCSD(T)), on ωB97X-D3(BJ) structures, with a shared spin–orbit shift and, unless the value is vertical, zero-point energy. A member may never have been made. The check that follows covers only the members that are marked as within it. On 24 measured vertical ionisation energies of transition metals' compounds (d⁰ and d¹⁰ halides and oxides, metallocenes and two carbonyls), ωB97M-V is off by a mean of 0.22 eV (2.3%), which passes the limit of 5% that was set beforehand, as do its trends."], "members": [{"member": "TiCl3", "note": "It's within the check. CCSD(T) is unsure, since its triples move it by 0.82 eV for this value.", "ωB97M-V": 9.45, "PBE0-D3(BJ)": 9.24, "r²SCAN-D4": 8.87, "B2GP-PLYP-D3(BJ)": 8.96, "CCSD(T)": 9.1}, {"member": "TiCl2I", "note": "It's within the check. ωB97M-V is 0.52 eV from CCSD(T) for this value, so the main value is unsure. CCSD(T) is unsure, since its triples move it by 0.91 eV for this value.", "ωB97M-V": 9.17, "PBE0-D3(BJ)": 8.89, "r²SCAN-D4": 8.53, "B2GP-PLYP-D3(BJ)": 8.46, "CCSD(T)": 8.65}, {"member": "TiI3", "note": "It's within the check. ωB97M-V is 0.75 eV from CCSD(T) for this value, so the main value is unsure. CCSD(T) is unsure, since its triples move it by 1.01 eV for this value.", "ωB97M-V": 8.74, "PBE0-D3(BJ)": 8.37, "r²SCAN-D4": 8.01, "B2GP-PLYP-D3(BJ)": 7.67, "CCSD(T)": 7.99}], "agreement": {"margin": 0.05, "all methods": {"on_each_member's_sign": {"agree": 3, "disagree": 0}, "on_each_pair's_order": {"agree": 3, "disagree": 0}}, "PBE0-D3(BJ) against ωB97M-V": {"on_each_member's_sign": {"agree": 3, "disagree": 0}, "on_each_pair's_order": {"agree": 3, "disagree": 0}, "mean_difference": -0.287, "mean_absolute_difference_as_percent_of_the_mean_size": 3.1, "mean_absolute_difference_in_changes_between_members_as_percent_of_their_mean_size": 22.5}, "r²SCAN-D4 against ωB97M-V": {"on_each_member's_sign": {"agree": 3, "disagree": 0}, "on_each_pair's_order": {"agree": 3, "disagree": 0}, "mean_difference": -0.65, "mean_absolute_difference_as_percent_of_the_mean_size": 7.1, "mean_absolute_difference_in_changes_between_members_as_percent_of_their_mean_size": 21.1}, "B2GP-PLYP-D3(BJ) against ωB97M-V": {"on_each_member's_sign": {"agree": 3, "disagree": 0}, "on_each_pair's_order": {"agree": 3, "disagree": 0}, "mean_difference": -0.757, "mean_absolute_difference_as_percent_of_the_mean_size": 8.3, "mean_absolute_difference_in_changes_between_members_as_percent_of_their_mean_size": 81.7}, "CCSD(T) against ωB97M-V": {"on_each_member's_sign": {"agree": 3, "disagree": 0}, "on_each_pair's_order": {"agree": 3, "disagree": 0}, "mean_difference": -0.54, "mean_absolute_difference_as_percent_of_the_mean_size": 5.9, "mean_absolute_difference_in_changes_between_members_as_percent_of_their_mean_size": 56.3}}}, {"quantity": "the adiabatic ionisation energy, in eV", "methods_and_checks": ["Single points in PySCF, in a triple-zeta basis with diffuse functions (quadruple zeta for CCSD(T)), on ωB97X-D3(BJ) structures, with a shared spin–orbit shift and, unless the value is vertical, zero-point energy. A member may never have been made. Each ion has the lowest form that any start reached. Other isomers weren't searched for, and may lie lower. The check that follows covers only the members that are marked as within it. On 23 measured adiabatic ionisation energies of transition metals' compounds (small oxides, carbonyls, Cp compounds and three monofluorides), ωB97M-V is off by a mean of 0.22 eV (2.9%), which passes the limit of 5% that was set beforehand, as do its trends."], "members": [{"member": "TiCl3", "note": "CCSD(T) is unsure, since its triples move it by 0.73 eV for this value.", "ωB97M-V": 9.18, "PBE0-D3(BJ)": 8.98, "r²SCAN-D4": 8.67, "B2GP-PLYP-D3(BJ)": 8.76, "CCSD(T)": 8.86}, {"member": "TiCl2I", "note": "ωB97M-V is 0.45 eV from CCSD(T) for this value, so the main value is unsure. CCSD(T) is unsure, since its triples move it by 0.81 eV for this value.", "ωB97M-V": 8.97, "PBE0-D3(BJ)": 8.71, "r²SCAN-D4": 8.41, "B2GP-PLYP-D3(BJ)": 8.35, "CCSD(T)": 8.52}, {"member": "TiI3", "note": "ωB97M-V is 0.63 eV from CCSD(T) for this value, so the main value is unsure. CCSD(T) is unsure, since its triples move it by 0.92 eV for this value.", "ωB97M-V": 8.62, "PBE0-D3(BJ)": 8.3, "r²SCAN-D4": 8.01, "B2GP-PLYP-D3(BJ)": 7.66, "CCSD(T)": 8.0}], "agreement": {"margin": 0.05, "all methods": {"on_each_member's_sign": {"agree": 3, "disagree": 0}, "on_each_pair's_order": {"agree": 3, "disagree": 0}}, "PBE0-D3(BJ) against ωB97M-V": {"on_each_member's_sign": {"agree": 3, "disagree": 0}, "on_each_pair's_order": {"agree": 3, "disagree": 0}, "mean_difference": -0.26, "mean_absolute_difference_as_percent_of_the_mean_size": 2.9, "mean_absolute_difference_in_changes_between_members_as_percent_of_their_mean_size": 21.4}, "r²SCAN-D4 against ωB97M-V": {"on_each_member's_sign": {"agree": 3, "disagree": 0}, "on_each_pair's_order": {"agree": 3, "disagree": 0}, "mean_difference": -0.56, "mean_absolute_difference_as_percent_of_the_mean_size": 6.3, "mean_absolute_difference_in_changes_between_members_as_percent_of_their_mean_size": 17.9}, "B2GP-PLYP-D3(BJ) against ωB97M-V": {"on_each_member's_sign": {"agree": 3, "disagree": 0}, "on_each_pair's_order": {"agree": 3, "disagree": 0}, "mean_difference": -0.667, "mean_absolute_difference_as_percent_of_the_mean_size": 7.5, "mean_absolute_difference_in_changes_between_members_as_percent_of_their_mean_size": 96.4}, "CCSD(T) against ωB97M-V": {"on_each_member's_sign": {"agree": 3, "disagree": 0}, "on_each_pair's_order": {"agree": 3, "disagree": 0}, "mean_difference": -0.463, "mean_absolute_difference_as_percent_of_the_mean_size": 5.2, "mean_absolute_difference_in_changes_between_members_as_percent_of_their_mean_size": 53.6}}}, {"quantity": "the adiabatic electron affinity, in eV", "methods_and_checks": ["Single points in PySCF, in a triple-zeta basis with diffuse functions (quadruple zeta for CCSD(T)), on ωB97X-D3(BJ) structures, with a shared spin–orbit shift and, unless the value is vertical, zero-point energy. A member may never have been made. Each ion has the lowest form that any start reached. Other isomers weren't searched for, and may lie lower. The check that follows covers only the members that are marked as within it. On 36 measured adiabatic electron affinities of transition metals' compounds (mostly oxides and carbonyls, with only two halides), ωB97M-V is off by a mean of 0.20 eV (9.8%), which passes the limit of 12% that was set beforehand, as do its trends."], "members": [{"member": "TiCl3", "ωB97M-V": 2.18, "PBE0-D3(BJ)": 2.04, "r²SCAN-D4": 1.84, "B2GP-PLYP-D3(BJ)": 2.0, "CCSD(T)": 1.96}, {"member": "TiCl2I", "ωB97M-V": 2.43, "PBE0-D3(BJ)": 2.25, "r²SCAN-D4": 2.05, "B2GP-PLYP-D3(BJ)": 2.18, "CCSD(T)": 2.18}, {"member": "TiI3", "note": "ωB97M-V is 0.36 eV from CCSD(T) for this value, so the main value is unsure.", "ωB97M-V": 2.84, "PBE0-D3(BJ)": 2.57, "r²SCAN-D4": 2.35, "B2GP-PLYP-D3(BJ)": 2.42, "CCSD(T)": 2.48}], "agreement": {"margin": 0.05, "all methods": {"on_each_member's_sign": {"agree": 3, "disagree": 0}, "on_each_pair's_order": {"agree": 3, "disagree": 0}}, "PBE0-D3(BJ) against ωB97M-V": {"on_each_member's_sign": {"agree": 3, "disagree": 0}, "on_each_pair's_order": {"agree": 3, "disagree": 0}, "mean_difference": -0.197, "mean_absolute_difference_as_percent_of_the_mean_size": 7.9, "mean_absolute_difference_in_changes_between_members_as_percent_of_their_mean_size": 19.7}, "r²SCAN-D4 against ωB97M-V": {"on_each_member's_sign": {"agree": 3, "disagree": 0}, "on_each_pair's_order": {"agree": 3, "disagree": 0}, "mean_difference": -0.403, "mean_absolute_difference_as_percent_of_the_mean_size": 16.2, "mean_absolute_difference_in_changes_between_members_as_percent_of_their_mean_size": 22.7}, "B2GP-PLYP-D3(BJ) against ωB97M-V": {"on_each_member's_sign": {"agree": 3, "disagree": 0}, "on_each_pair's_order": {"agree": 3, "disagree": 0}, "mean_difference": -0.283, "mean_absolute_difference_as_percent_of_the_mean_size": 11.4, "mean_absolute_difference_in_changes_between_members_as_percent_of_their_mean_size": 36.4}, "CCSD(T) against ωB97M-V": {"on_each_member's_sign": {"agree": 3, "disagree": 0}, "on_each_pair's_order": {"agree": 3, "disagree": 0}, "mean_difference": -0.277, "mean_absolute_difference_as_percent_of_the_mean_size": 11.1, "mean_absolute_difference_in_changes_between_members_as_percent_of_their_mean_size": 21.2}}}, {"quantity": "the peak of the total cross section for ionisation by electrons, in Å²", "methods_and_checks": ["The binary-encounter-Bethe (BEB) model, on PySCF's Hartree–Fock orbitals with its threshold moved to DFT's ionisation energy, or on G₀W₀'s levels from ωB97X-D3(BJ). Both have core potentials beyond Ne. On 1 measured peak cross section of a transition metal's compound, BEB on Hartree–Fock's levels is off by 0.30 Å² (2.0%), but that is too few to judge."], "members": [{"member": "TiCl3", "BEB on Hartree–Fock's levels": 12.0, "BEB on G₀W₀'s levels": 13.5}, {"member": "TiCl2I", "BEB on Hartree–Fock's levels": 14.1, "BEB on G₀W₀'s levels": 15.5}, {"member": "TiI3", "BEB on Hartree–Fock's levels": 18.4, "BEB on G₀W₀'s levels": 20.0}], "agreement": {"BEB on G₀W₀'s levels against BEB on Hartree–Fock's levels": {"on_each_member's_sign": {"agree": 3, "disagree": 0}, "on_each_pair's_order": {"agree": 3, "disagree": 0}, "mean_difference": 1.5, "mean_absolute_difference_as_percent_of_the_mean_size": 10.1, "mean_absolute_difference_in_changes_between_members_as_percent_of_their_mean_size": 3.1}}}, {"quantity": "the mean static electronic polarisability, in Å³", "methods_and_checks": ["ωB97M-V without its VV10 term, in PySCF, with all electrons in x2c-TZVPPall and diffuse functions. The polarisability is the electronic part alone, from the dipole in small static fields. The check that follows covers only the members that are marked as within it. On 16 measured polarisabilities (of hydrides, halides, three metallocenes and OsO4), ωB97M-V is off by a mean of 0.31 Å³ (3.6%), which passes the limit of 6% that was set beforehand, as do its trends."], "members": [{"member": "TiCl3", "ωB97M-V": 11.4}, {"member": "TiCl2I", "ωB97M-V": 14.7}, {"member": "TiI3", "ωB97M-V": 21.6}]}]}